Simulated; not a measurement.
{"title": "Electromigration barriers: the Zr vacancy on reconstructed ZrSi2(130)", "crystal": {"formula": "ZrSi2", "structure": "C49", "space group": "Cmcm (63)", "r²SCAN conventional cell's edges in Å, and its angles": [3.688, 14.866, 3.666, 90.0, 90.0, 90.0]}, "face": "A bare cut that is reconstructed in two of its own cells, with periods of 10.0 and 7.3 Å, at 68° and 0° to [001]. That is the lowest such form that was found, 0.04 J/m² under the relaxed ideal cut in r²SCAN, without spin. The learned potentials PET-MAD and PET-OMat, and our earlier runs of defects on this face, proposed such forms, and DFT relaxed the likely ones. A wider reconstruction, or another cut or composition, may be lower still. It has Si outermost. The face was chosen before that search, among relaxed ideal cuts. Of this plane's 4 cuts this was the lowest in r²SCAN, at the exact composition. Those cuts are all between whole layers. A face with only part of its top layer wasn't among them, and can be lower.", "method": "Plane-wave PAW DFT, in a periodic slab of 114 atoms, 8.5 Å thick, with its lowest layers held, about 15 Å of vacuum and a dipole correction, at the perfect crystal's lattice at 0 K, with no spin–orbit coupling or zero-point energy. The learned potential PET-MAD proposed the starting structures, and gives none of the values. Structures and vibrations are r²SCAN's, without spin, with 0.25 eV of Gaussian smearing and k-points about 0.22 Å⁻¹ apart. Energies are single points on an interpolated mesh that is twice as fine, extrapolated from 0.15 eV of smearing to none, each with a search for lower electronic and magnetic states at 0.34 Å⁻¹. PBEsol and RPBE take those structures, scaled to their own volumes of the crystal. The smooth cutoff's middle is 360 eV in r²SCAN and 360 eV in the others. The vibrations of form 2 were run separately, in 4 minutes on an H100, and aren't among its listed runs.", "lab_check": "This method missed its lab check. The main method differed from 11 measured barriers of a metal's own adatom, on faces of Al, Cu, Ir, Rh and W, by 22% on average (9 too high), and gave no value for 1 more. Our limit for passing is 20%. Vacancies, formation energies and compounds' faces are unchecked.", "our_tests": "In r²SCAN, on pure metals, larger slabs moved 47 defects' easiest barriers on average by 5% of their mean size (0.29 eV at most, and 8 by over 10%), their formation energies by 10% (0.22 eV, and 22), and 39 activation energies by 4% (0.28 eV, and 7). Denser k-points moved barriers and activation energies by under 1% on average, and δD's prefactor by up to twofold. Compounds' faces weren't tested so. A search can miss a lower form or route. ", "about": "As this defect travels it carries 1 Zr atom the other way. A migration barrier is the highest saddle of the lowest route found on which the defect advances without end, over the lowest form that has the same atoms, which needn't lie on that route. How much it carries depends on its number too, so the activation energy adds its formation energy, with atoms taken from or given to the bulk. That is an effective energy at 300 °C, with the chemical potentials that the bulk's single defects set at the exact composition. δD is its number per area in equilibrium, with its vibrations' entropy, times its diffusion coefficient and an atom's volume, on a terrace with no steps or thermal expansion. Neither δD nor the activation energy is given where it forms for under 0.15 eV in this slab, since a face with so cheap a defect wouldn't stay in this form. Rates are from classical harmonic transition-state theory, with the forms in equilibrium with each other, and are poor for barriers under about 0.15 eV. All methods use r²SCAN's vibrations of all the free atoms, in which any mode under 1.0 THz counts as that, but for a saddle's unstable one. Diffusion is that of a walk on the listed hops. A hop with no prefactor of its own takes that of r²SCAN's limiting one, and a form with no vibrations of its own takes the entropy of r²SCAN's lowest. The walk's count of parallel paths can be threefold off. The temperatures stand for a working chip, an accelerated test and the hottest step in making its wiring, at zero pressure. The current's force isn't calculated here. Lengths are in Å, volumes in Å³, charges in e and moments in μB. Bader charges are rough, and are left out where the program found their basins unstable.", "search": {"about": "The potential tried hops of near atoms of either element into an empty site, and of two in a chain where one alone fell back. The defect had to stay within about 5 Å across, with at most three further misplaced atoms or empty sites, and no deeper than 1.6 Å, not counting any rise of the reconstruction. That width left out its displaced neighbours. It sought no saddle over 7 eV. r²SCAN screened the likely hops by single points, and refined the lowest routes by climbing-image elastic bands.", "on the potential": {"forms": 3, "elastic bands": 9}, "in r²SCAN": {"single points": 4, "relaxations": 2, "elastic bands": 1}}, "supercell": [[10.9992, 9.2654, 0.0], [-10.9992, 9.2654, 0.0], [0.0, 0.0, 24.0]], "top layers of the clean face, in r²SCAN": {"Si": {"mean Bader charge": -0.45}, "Zr": {"mean Bader charge": 1.44}}, "forms, with energies over each method's lowest": [{"form": 1, "energy, eV": {"r²SCAN": 0.0, "PBEsol": 0.0, "RPBE": 0.0}, "in r²SCAN": {"parts": [{"part": "Zr vacancy", "site's depth under the top": 1.4, "neighbours": {"Si": "2 at 2.52, 1 at 2.67, 3 at 2.74, 1 at 2.88, 2 at 3.31"}, "neighbours in the perfect cell": {"Si": "2 at 2.69, 1 at 2.72, 1 at 2.74, 2 at 2.79, 1 at 2.94, 2 at 3.34"}, "neighbours' mean Bader charges": {"Si": -0.42}}], "structure": {"elements, in order": "Si36Zr18Si42Zr17", "positions": [[0.9166, 7.8462, 6.5], [4.583, 7.8462, 6.5], [0.9166, 4.3774, 6.7831], [4.583, 4.3774, 6.7831], [2.7498, 3.1448, 7.7004], [-4.583, 12.4102, 7.7004], [2.7498, 8.9414, 7.9835], [6.4162, 8.9414, 7.9835], [0.9166, 0.7825, 9.4584], [-6.4162, 10.0479, 9.4584], [0.9166, 6.5791, 9.7415], [4.583, 6.5791, 9.7415], [-6.4162, 7.8462, 6.5], [-2.7498, 7.8462, 6.5], [4.583, 13.6428, 6.7831], [-2.7498, 4.3774, 6.7831], [6.4162, 12.4102, 7.7004], [-0.9166, 3.1448, 7.7004], [-4.583, 8.9414, 7.9835], [-0.9166, 8.9414, 7.9835], [4.583, 10.0479, 9.4584], [8.2494, 10.0479, 9.4584], [-6.4162, 6.5791, 9.7415], [-2.7498, 6.5791, 9.7415], [8.2494, 7.8462, 6.5], [0.9166, 17.1116, 6.5], [-2.7498, 13.6428, 6.7831], [0.9166, 13.6428, 6.7831], [-0.9166, 12.4102, 7.7004], [2.7498, 12.4102, 7.7004], [10.0826, 8.9414, 7.9835], [-8.2494, 8.9414, 7.9835], [-2.7498, 10.0479, 9.4584], [0.9166, 10.0479, 9.4584], [-2.7498, 15.8445, 9.7415], [0.9166, 15.8445, 9.7415], [0.9166, 1.3972, 6.7025], [-6.4162, 10.6626, 6.7025], [2.7498, 6.125, 7.781], [6.4162, 6.125, 7.781], [0.9166, 3.5989, 9.6609], [-6.4162, 12.8643, 9.6609], [4.583, 10.6626, 6.7025], [8.2494, 10.6626, 6.7025], [-4.583, 6.125, 7.781], [-0.9166, 6.125, 7.781], [4.583, 12.8643, 9.6609], [-2.7498, 3.5989, 9.6609], [-2.7498, 10.6626, 6.7025], [0.9166, 10.6626, 6.7025], [-0.9166, 15.3904, 7.781], [2.7498, 15.3904, 7.781], [-2.7498, 12.8643, 9.6609], [0.9166, 12.8643, 9.6609], [2.7498, 5.3548, 10.6373], [-4.5844, 14.6093, 10.7268], [-8.2494, 11.0898, 10.991], [-4.5789, 11.1283, 10.9702], [0.9465, 2.8729, 12.2959], [-6.4466, 12.1384, 12.2964], [0.8899, 8.7189, 12.8691], [4.6095, 8.7191, 12.8687], [2.7498, 7.679, 13.8251], [6.412, 7.6323, 13.9525], [2.7503, 4.0033, 13.8155], [6.3911, 5.4802, 14.9061], [0.5663, 3.5881, 14.5499], [-6.0647, 12.8543, 14.5501], [-4.5813, 5.3594, 10.6427], [-0.9151, 5.3439, 10.7267], [6.4167, 11.1068, 10.9224], [-0.9209, 1.8629, 10.9701], [4.595, 12.1837, 12.2625], [-2.7584, 2.9165, 12.2627], [-6.4949, 8.892, 12.8623], [-2.7277, 8.7004, 12.8844], [-4.6487, 7.7027, 13.7579], [-0.9126, 7.6318, 13.9522], [-4.5977, 4.0312, 13.7795], [-0.8907, 5.4797, 14.9064], [4.1754, 12.9179, 14.5083], [-2.3981, 3.6177, 14.5309], [-0.9183, 14.6248, 10.6427], [2.7498, 14.6146, 10.6923], [-0.9171, 11.1068, 10.9224], [2.7497, 11.1259, 10.9654], [-2.7414, 12.1819, 12.2625], [0.9043, 12.1839, 12.2628], [8.2272, 8.7004, 12.8842], [-10.0037, 8.8925, 12.8618], [-0.8508, 16.9686, 13.7577], [-8.2496, 7.6768, 13.8155], [-0.9011, 13.2968, 13.7796], [2.7503, 14.862, 14.9483], [-3.1009, 12.8828, 14.5304], [1.325, 12.9187, 14.5087], [2.7498, 8.3226, 10.7982], [6.421, 8.3192, 10.8027], [0.9803, 5.8089, 12.6335], [4.5194, 5.8091, 12.6336], [-4.5456, 10.6098, 13.6495], [-4.5938, 8.3202, 10.8031], [-0.9215, 8.3192, 10.8026], [-6.3771, 5.8116, 12.618], [-2.799, 5.8135, 12.6437], [6.4225, 10.5635, 13.607], [-0.9541, 1.3442, 13.6494], [-0.9058, 17.5857, 10.8029], [-8.2494, 8.3039, 10.7634], [-2.7004, 15.079, 12.6439], [0.8776, 15.0772, 12.6179], [-0.9229, 10.5636, 13.607], [2.7497, 10.6292, 13.6386]]}}}, {"form": 2, "energy, eV": {"r²SCAN": 0.11, "PBEsol": 0.1, "RPBE": 0.1}, "in r²SCAN": {"parts": [{"part": "Zr vacancy", "site's depth under the top": 1.4}], "its vibrations' entropy over form 1's, in k": -0.2, "its share of these defects at 300 °C": 0.07}}], "hops, with energies likewise": [{"hop": 1, "from form": 2, "to form": 1, "moves": ["Zr goes 3.71 Å, from Zr's site to Zr's site"], "saddle, eV": {"r²SCAN": 3.21, "PBEsol": 3.16, "RPBE": 3.0}, "r²SCAN Vineyard prefactor from form 1, THz": 250.0}], "directions": {"along [001]": {"the hops in one period of r²SCAN's route, each in some orientation and sense": [1, 1], "limiting hop": {"r²SCAN": 1, "PBEsol": 1, "RPBE": 1}, "migration barrier, eV": {"r²SCAN": 3.21, "PBEsol": 3.16, "RPBE": 3.0, "spread": "0.21 eV, or 7% of their mean size"}, "activation energy, with its formation, eV": {"r²SCAN": 3.77, "PBEsol": 3.78, "RPBE": 3.49, "spread": "0.29 eV, or 8% of their mean size"}, "rates": {"r²SCAN unstable mode, i THz": 1.8, "r²SCAN Vineyard prefactor from form 1, in the fixed cell, THz": 250.0, "log10 of the passages over one such saddle each way, per second, over the number of defects in the lowest form": {"100 °C": {"r²SCAN": -29.0, "PBEsol": -28.3, "RPBE": -26.1, "spread": 2.9}, "300 °C": {"r²SCAN": -13.8, "PBEsol": -13.4, "RPBE": -12.0, "spread": 1.8}, "400 °C": {"r²SCAN": -9.6, "PBEsol": -9.3, "RPBE": -8.1, "spread": 1.5}}}, "log10 of the defect's own diffusion coefficient at 300 °C, in cm²/s": {"r²SCAN": -28.4, "PBEsol": -28.0, "RPBE": -26.6}, "log10 of δD, in cm³/s": {"100 °C": {"r²SCAN": -59.3, "PBEsol": -59.6, "RPBE": -55.6, "spread": 4.0}, "300 °C": {"r²SCAN": -41.6, "PBEsol": -41.7, "RPBE": -39.2, "spread": 2.5}, "400 °C": {"r²SCAN": -36.7, "PBEsol": -36.8, "RPBE": -34.6, "spread": 2.2}}, "limiting saddle, in r²SCAN": {"moving atoms": [{"element": "Zr", "off the straight line": 0.9, "neighbours": {"Si": "1 at 2.49, 1 at 2.70, 1 at 2.76, 1 at 2.85, 1 at 3.13"}, "Bader charge": 1.41}], "structure": {"elements, in order": "Si36Zr18Si42Zr17", "positions": [[0.9166, 7.8462, 6.5], [4.583, 7.8462, 6.5], [0.9166, 4.3774, 6.7831], [4.583, 4.3774, 6.7831], [2.7498, 3.1448, 7.7004], [-4.583, 12.4102, 7.7004], [2.7498, 8.9414, 7.9835], [6.4162, 8.9414, 7.9835], [0.9166, 0.7825, 9.4584], [-6.4162, 10.0479, 9.4584], [0.9166, 6.5791, 9.7415], [4.583, 6.5791, 9.7415], [-6.4162, 7.8462, 6.5], [-2.7498, 7.8462, 6.5], [4.583, 13.6428, 6.7831], [-2.7498, 4.3774, 6.7831], [6.4162, 12.4102, 7.7004], [-0.9166, 3.1448, 7.7004], [-4.583, 8.9414, 7.9835], [-0.9166, 8.9414, 7.9835], [4.583, 10.0479, 9.4584], [8.2494, 10.0479, 9.4584], [-6.4162, 6.5791, 9.7415], [-2.7498, 6.5791, 9.7415], [8.2494, 7.8462, 6.5], [0.9166, 17.1116, 6.5], [-2.7498, 13.6428, 6.7831], [0.9166, 13.6428, 6.7831], [-0.9166, 12.4102, 7.7004], [2.7498, 12.4102, 7.7004], [10.0826, 8.9414, 7.9835], [-8.2494, 8.9414, 7.9835], [-2.7498, 10.0479, 9.4584], [0.9166, 10.0479, 9.4584], [-2.7498, 15.8445, 9.7415], [0.9166, 15.8445, 9.7415], [0.9166, 1.3972, 6.7025], [-6.4162, 10.6626, 6.7025], [2.7498, 6.125, 7.781], [6.4162, 6.125, 7.781], [0.9166, 3.5989, 9.6609], [-6.4162, 12.8643, 9.6609], [4.583, 10.6626, 6.7025], [8.2494, 10.6626, 6.7025], [-4.583, 6.125, 7.781], [-0.9166, 6.125, 7.781], [4.583, 12.8643, 9.6609], [-2.7498, 3.5989, 9.6609], [-2.7498, 10.6626, 6.7025], [0.9166, 10.6626, 6.7025], [-0.9166, 15.3904, 7.781], [2.7498, 15.3904, 7.781], [-2.7498, 12.8643, 9.6609], [0.9166, 12.8643, 9.6609], [2.7493, 5.3528, 10.652], [-4.5815, 14.6179, 10.7224], [-8.2749, 11.0907, 10.9364], [-4.5787, 11.1013, 10.9886], [0.9499, 2.8697, 12.2975], [-6.4903, 12.0425, 12.3945], [0.8888, 8.7337, 12.886], [4.5965, 8.7405, 12.8654], [2.7476, 7.6769, 13.825], [6.4071, 7.6421, 13.9262], [2.748, 3.9717, 13.8314], [6.516, 5.5011, 14.9619], [0.5266, 3.6407, 14.532], [-6.0351, 13.011, 14.5947], [-4.5861, 5.3581, 10.6465], [-0.9215, 5.3454, 10.7308], [6.4132, 11.1173, 10.9243], [-0.9266, 1.8715, 10.9717], [4.5882, 12.2195, 12.274], [-2.7578, 2.9468, 12.2628], [-6.462, 8.9531, 12.4673], [-2.7763, 8.923, 12.7959], [-4.6748, 7.919, 13.7293], [-1.0029, 7.7021, 13.8616], [-4.6088, 4.0673, 13.7857], [-0.9132, 5.5663, 14.8928], [4.1474, 12.9981, 14.5054], [-2.3886, 3.6776, 14.5146], [-0.911, 14.616, 10.6683], [2.7532, 14.6205, 10.7176], [-0.9105, 11.1227, 10.9381], [2.7493, 11.1365, 10.9725], [-2.7598, 12.1203, 12.2907], [0.9059, 12.2198, 12.2742], [8.234, 8.7092, 12.8944], [-9.9922, 8.9388, 12.8381], [-0.8248, 17.0082, 13.7721], [-8.0886, 8.0321, 13.9679], [-0.8538, 13.3476, 13.7889], [2.7852, 15.0039, 14.8502], [-3.0334, 12.8339, 14.5239], [1.3779, 12.9991, 14.5021], [2.7487, 8.3254, 10.8029], [6.4179, 8.3259, 10.8079], [0.9652, 5.8236, 12.6344], [4.5204, 5.792, 12.6617], [-6.0109, 10.3169, 14.5006], [-4.5566, 8.3072, 10.7172], [-0.9176, 8.3179, 10.8047], [-6.3621, 5.8761, 12.629], [-2.8325, 5.875, 12.6365], [6.4276, 10.5878, 13.6058], [-0.9573, 1.3733, 13.6501], [-0.9016, 17.5922, 10.8055], [-8.2851, 8.3047, 10.7107], [-2.6966, 15.0723, 12.6493], [0.9051, 15.1519, 12.6428], [-0.8895, 10.6024, 13.6402], [2.7411, 10.6596, 13.6469]]}}}, "across [001]": "The search found no route that advances without end."}, "for reference, copper's vacancy on (111), calculated alike": {"migration barrier, eV": {"r²SCAN": 0.74, "PBEsol": 0.75, "RPBE": 0.63}, "activation energy, with its formation, eV": {"r²SCAN": 1.61, "PBEsol": 1.68, "RPBE": 1.35}}, "doubts": ["Some of these results are doubtful; see the notes after them."], "notes_on_the_results": {"doubts": ["In r²SCAN the Si adatom on (130) forms for under 0.15 eV, so in equilibrium this face wouldn't stay in this form."]}, "run_times": ["r²SCAN relaxation of the crystal, and its stresses in each functional, in the DFT code (6 atoms): 92 s on 16 vCPUs (AMD EPYC).", "r²SCAN relaxation of the clean face in the DFT code (38 atoms): 19 s on 16 vCPUs (Intel Xeon).", "r²SCAN relaxation, 3 runs (113 to 114 atoms): 10 to 14 s each on one H100.", "r²SCAN single point, with a search for lower electronic states, in the DFT code, 4 runs (113 to 114 atoms): 22 to 32 s each on one H100.", "PBEsol single point, with a search for lower electronic states, in the DFT code, 4 runs (113 to 114 atoms): 16 to 24 s each on one H100.", "RPBE single point, with a search for lower electronic states, in the DFT code, 4 runs (113 to 114 atoms): 15 to 19 s each on one H100.", "r²SCAN vibrations in the DFT code (114 atoms): 102 s on one H100.", "search for forms and paths on a learned potential, 2 runs (113 atoms): 376 to 417 s each on 16 vCPUs (Intel Xeon).", "r²SCAN single points on proposed structures in the DFT code (113 atoms): 15 s on one H100.", "r²SCAN climbing-image elastic band in the DFT code (113 atoms): 42 s on one H100.", "r²SCAN vibrations, for some of the atoms, in the DFT code, 7 runs (113 atoms): 74 to 135 s each on one H100."]}